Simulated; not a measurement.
{"formula": "BaMgGa3", "space_group": "Cmcm", "property": "relaxed structure and formation energy", "method": {"name": "r²SCAN", "program": "dft", "known_error": "On alloys and other crystals with few anions or none in our tests, it missed measured formation enthalpies by 0.05 eV per atom and volumes by 1.5% on average. Its competing phases and elements may have used any of our builds. Put on one zero, their energies agreed within 0.13 meV per atom in nine of ten, but about one magnetic run in fifty ended in another state."}, "notes": ["A learned potential took the relaxation's first steps, and DFT finished it. No distortion of lower symmetry was looked for, except any that an order of spins or orbitals brings, so the crystal may be unstable against one.", "The hull is built from a list of measured and predicted phases of these elements, in the same method. Most of those were relaxed by a learned potential and then loosely by DFT, which in a few left the potential's cell as it was.", "The states at the Fermi level are averaged over about 0.1 eV.", "A label such as Ga1 counts that element's sites, in the structure's order.", "The formation energy is relative to bcc Ba, hcp Mg and α-Ga."], "structure": {"cell": {"a": 4.708, "b": 24.98, "c": 4.336}, "sites": [["Ba", "4c", 0, 0.0799, 0.25], ["Mg", "4c", 0, 0.7933, 0.25], ["Ga", "4c", 0, 0.3676, 0.25], ["Ga", "4c", 0, 0.4749, 0.25], ["Ga", "4c", 0, 0.6844, 0.25]], "relaxed_in": "r²SCAN", "before_relaxation": {"source": "a calculated one from the Alexandria database", "space_group": "Cmcm", "cell": {"a": 4.722, "b": 25.178, "c": 4.386}, "sites": [["Ba", "4c", 0, 0.0804, 0.25], ["Mg", "4c", 0, 0.7946, 0.25], ["Ga", "4c", 0, 0.3682, 0.25], ["Ga", "4c", 0, 0.4743, 0.25], ["Ga", "4c", 0, 0.6857, 0.25]]}}, "values": {"formation_energy_eV_per_atom": -0.36, "energy_above_hull_meV_per_atom": 92, "cohesive_energy_eV_per_atom": 2.81, "band_gap_eV": 0.0, "states_at_fermi_level_per_eV_per_atom": 0.45, "unenhanced_sommerfeld_coefficient_mJ_per_K2_per_mol_of_atoms": 1.07, "density_g_per_cm3": 4.83, "volume_Å3_per_atom": 25.5, "magnetic_order": "none", "dimensions_of_bonding": 3, "is_polar": false, "nearest_neighbours_Å": {"Ga–Ga": 2.5, "Mg–Ga": 2.72, "Ba–Ga": 3.46}, "neighbours": {"Ba": "12 Ga at 3.46 to 3.52 Å and 2 Mg at 3.84 Å", "Mg": "7 Ga (1 at 2.72, 2 at 3.00 and 4 at 3.25 Å) and 2 Ba at 3.84 Å", "Ga1": "3 Ga (2 at 2.53 and 1 at 2.68 Å), 2 Mg at 3.00 Å and 4 Ba at 3.46 Å", "Ga2": "3 Ga (2 at 2.50 and 1 at 2.68 Å) and 6 Ba (4 at 3.48 and 2 at 3.52 Å)", "Ga3": "2 Ga at 2.53 Å, 5 Mg (1 at 2.72 and 4 at 3.25 Å) and 2 Ba at 3.51 Å"}, "shortest_distances_of_other_pairs_Å": {"Mg–Mg": 3.86}, "lowest_mixture_of_other_formulas": [{"formula": "Ba2MgGa7", "space_group": "P-4m2", "share_of_atoms": 0.667, "formation_energy_eV_per_atom": -0.482, "structure_is_from": "Alexandria"}, {"formula": "BaMg2Ga2", "space_group": "I4/mmm", "share_of_atoms": 0.333, "formation_energy_eV_per_atom": -0.389, "structure_is_from": "OQMD"}], "energy_above_that_mixture_meV_per_atom": 91}, "notes_on_the_results": {"notes": ["The crystal lies 92 meV per atom above another structure of this formula, one built by analogy with a form of BaMgIn₃, in space group I-4m2. That structure has a formation energy of −0.453 eV per atom and 23.7 Å³ per atom, and is listed with 5 atoms in its primitive cell. On its own mesh of k-points, that structure's gap is zero in r²SCAN.", "No moments survive from a start with parallel spins."]}, "run_times": {"relaxation_and_ground_state": ["The learned potential PET-MAD, first guess at the structure, which DFT may not use (10 atoms): 9 s on 4 vCPUs (AMD EPYC).", "r²SCAN single point, 4 runs (10 atoms): from 9 s (120 k-points, light settings) to 35 s (336 k-points) on 4 vCPUs (Intel Xeon), summing to 76 s.", "r²SCAN relaxation (10 atoms, 144 k-points, 5 steps): 7 s on 16 vCPUs (Intel Xeon).", "r²SCAN single point with band energies (10 atoms, 243 k-points, bands at 152 k-points): 16 s on 16 vCPUs (Intel Xeon).", "Together these used 12 vCPU-minutes."]}}